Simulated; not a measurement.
{"formula": "Fe3IrAl4", "space_group": "Pmmm", "property": "magnetic moments under pressure", "method": {"name": "r²SCAN, from cells of slightly less and more volume with the shape and atoms relaxed, at 0 K", "program": "dft", "known_error": "In our tests of r²SCAN on three strongly magnetic metals, the net moment's fall with pressure was within 12% of the measured one in two of them, but three times too small in YFe₂, and in 29 crystals whose d ln m/d ln V was 1 or more, another meta-GGA found no magnetic order in half, and typically differed by a factor of two in the rest."}, "notes": ["The values leave out spin–orbit coupling.", "The remaining notes are on the crystal's structure and ground state.", "r²SCAN puts the magnetic metals Cr, Fe and Co too low in energy beside many of their compounds, so one that has been made can seem unstable, most of all where that element is among its competing phases.", "r²SCAN can give a metal moments that are too large, or that the real one lacks, and can choose the wrong order."], "caution": "The crystal's structure or ground state is in some doubt; see the notes after the results.", "values": {"log_moment_slope_with_log_volume": 1.92, "hydrostatic_bulk_modulus_GPa": 129}, "structure": {"cell": {"a": 2.828, "b": 4.256, "c": 8.512}, "sites": [["Fe", "1a", 0, 0, 0], ["Fe", "2r", 0, 0.5, 0.2473], ["Ir", "1c", 0, 0, 0.5], ["Al", "1f", 0.5, 0.5, 0], ["Al", "1h", 0.5, 0.5, 0.5], ["Al", "2s", 0.5, 0, 0.2482]], "relaxed_in": "r²SCAN", "starting_structure": "a calculated one from the Alexandria database"}, "ground_state": {"method": "r²SCAN", "program": "dft", "energy_above_hull_meV_per_atom": 88, "magnetic_order": "ferrimagnetic", "kind_of_order_is_decided_in_this_method": false}, "notes_on_the_results": {"notes": ["With 2% less and more volume (steps of 0.02 in ln V), and the shape and atoms relaxed, in the same magnetic order, the pressure changes by +2.67 and −2.51 GPa, which is a bulk modulus of 129 GPa. Each 1% of volume changes a by 0.10%, b by 0.44% and c by 0.46%.", "The integral of the spin density's size, which is 0.94 μB per atom, changes by −4.08% when squeezed and by +3.58% when stretched, so d ln m/d ln V is 1.92. The net moment changes by −0.125 and +0.094 μB per formula unit.", "The remaining notes are on the crystal's structure and ground state.", "The magnetic order is undecided, since the lowest states are too close to rank with confidence."]}, "run_times": {"this_property": ["r²SCAN relaxation in a fixed cell, 8 runs (8 atoms, 768 k-points, spin-polarised): from 15 s (1 step) to 41 s (4 steps) on 16 vCPUs (Intel Xeon), summing to 3.7 min."]}}